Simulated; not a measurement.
{"formula": "PdPt3As", "space_group": "Cmcm", "property": "optical response and colour of a metal", "method": {"name": "r²SCAN", "program": "dft", "known_error": "In our tests on 21 metals, its reflectance near 633 nm missed the measured one by 4 percentage points in the median, but by 19 to 28 in copper, TiN and AuAl₂, and in an earlier test by 38 in VN."}, "notes": ["The spectrum is that of independent particles, without local fields or spin–orbit coupling. The free electrons' damping isn't calculated, but taken as 0.1 eV. The transitions between bands are smeared by 0.1 eV, and their lifetimes, which would smooth peaks and dips, are left out.", "A reflectance is a flat surface's at normal incidence, and the colour is that of its mirror reflection in daylight. They and ε are means over polarisations. The film is free-standing and has that mean ε, and the sunlight is AM1.5G. The sphere is far smaller than the wavelength, and a value for a range is a mean over photon energy.", "The lowest plasmon is taken as the first energy at which ε₁ rises through zero with an ε₂ under 2, or under 5 if that zero is sharp. The strongest peak of energy loss can lie far higher. Over 8 eV ε₁ often grazes zero, so the plasmon can be many eV wide, and another zero could have counted. Its energy hasn't been tested against measurement."], "values": {"unscreened_plasma_energy_of_free_electrons_eV": 5.36, "least_unscreened_plasma_energy_over_polarisations_eV": 5.02, "polarisation_of_plasmon_and_onset": "along c", "lowest_plasmon_eV": 22.39, "interband_onset_eV": null, "reflectance_percent": {"450 nm": 52, "550 nm": 56, "633 nm": 58, "650 nm": 59}, "permittivity_at_633_nm": {"ε1": -5.2, "ε2": 18}, "interband_ε2": {"0.5 eV": 84, "0.75 eV": 50, "1 eV": 37, "1.25 eV": 31, "1.5 eV": 22, "2 eV": 18, "3 eV": 11, "5 eV": 7.5}, "plasmonic_quality_−ε1/ε2_at_633_nm": 0.28, "colour_CIELAB": {"L*": 80, "a*": 0, "b*": 4, "C*": 4}, "sunlight_absorbed_by_an_opaque_piece_percent": 35, "daylight_through_a_10_nm_film_percent": 25, "width_of_hyperbolic_range_eV": 0.0, "absorption_of_a_small_sphere_in_water_um2_per_um3": {"400 to 700 nm": 18, "700 to 1350 nm": 4.6}, "mean_interband_ε2_from_800_to_2500_nm": 42}, "structure": {"cell": {"a": 4.063, "b": 10.346, "c": 7.691}, "sites": [["Pd", "4c", 0, 0.1465, 0.25], ["Pt", "4c", 0, 0.8515, 0.25], ["Pt", "8f", 0, 0.3492, 0.5019], ["As", "4c", 0, 0.4972, 0.25]], "relaxed_in": "r²SCAN", "starting_structure": "a calculated one from the Alexandria database"}, "ground_state": {"method": "r²SCAN", "program": "dft", "energy_above_hull_meV_per_atom": 41, "magnetic_order": "none"}, "notes_on_the_results": {"notes": ["The free electrons' plasma energy is 5.36 eV (5.0 along a, 5.1 along b and 5.9 along c). The plasmon is given for light polarised along c, where the crystal conducts best. That polarisation's ε₁ first rises through zero at 3.81 eV, but with an ε₂ of 9.9 that is too damped to count as a plasmon. The lowest zero that is sharp, or has little loss, is the plasmon at 22.39 eV.", "For light polarised along c, the ε₂ of the transitions between bands is already over 1 at 0.3 eV, the lowest energy that is looked at, so no onset is given. A clear window, in which it stays under 1 just above the plasmon, is looked for only where the plasmon lies under 5 eV.", "At 633 nm, depending on the polarisation, it reflects 60% along a, 53% along b and 61% along c, a contrast of 8 points.", "The absorption of a small sphere of it in water has no strong, clear peak between 0.5 and 5 eV, but rises to 62 μm² per μm³ by 5 eV. The sphere's plasmon needs ε₁ near −3.5 and a small ε₂.", "From 6.91 eV to 8 eV, the highest that is looked at, ε₁ is negative for one polarisation and positive for another, and that is the widest of several such stretches. But to count as hyperbolic it has to be larger in size than ε₂ in both, and no such range is 0.05 eV wide. Within that stretch it comes nearest at 7.96 eV, where ε is 0.12 + 4.4i along a, −0.33 + 5.0i along b and 0.28 + 5.0i along c."]}, "run_times": {"this_property": ["r²SCAN single point with independent-particle optics (10 atoms, 432 k-points, 216-point k-mesh for the optics, 178 bands, k·p interpolation between the k-points): 2.5 min on 4 vCPUs (AMD EPYC)."]}}